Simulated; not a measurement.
{"formula": "HoBi2O4Cl", "space_group": "P4/mmm", "property": "electric field gradients and quadrupole couplings", "method": {"name": "r²SCAN", "program": "our DFT code", "known_error": "In our tests on 74 crystals, 83 quadrupole couplings of various elements lay typically 10% from the measured ones, and within 25% four times in five, though small ones can be far off."}, "notes": ["The gradients are for atoms at rest. Vzz is the tensor's principal value of largest size. A coupling is the size of eQVzz/h, for the isotope's tabulated quadrupole moment Q (Stone, IAEA, INDC(NDS)-0833, 2021, and for Bi arXiv:2503.19488). The gradients are calculated with harder PAW data than usual, which can change the gradients at elements other than Bi by about a tenth.", "Spin–orbit coupling is left out, which can move the gradients at and beside Bi. In our tests it moved some heavy elements' by next to nothing, and Bi's in Bi₂Se₃ by over half.", "Any hyperfine field from the 4f moments of Ho is left out.", "The remaining notes are on the crystal's structure and ground state.", "Ho is calculated as trivalent, with its 4f electrons held in the core, so their moment and levels are left out. Its PAW file is pslibrary's, regenerated with an added f projector that was set by agreement with VASP.", "The gap in r²SCAN is typically 20 to 30% too narrow, by our tests.", "With spin–orbit coupling a gap in r²SCAN is usually too narrow, so it needn't be nearer the real one than the gap without.", "The ground state's values with spin–orbit coupling are our DFT code's without it, plus the changes that VASP finds in r²SCAN, since our DFT code can't add it with our PAW files that hold 4f electrons in the core."], "caution": "Some of these results are doubtful; see the notes after them.", "structure": {"cell": {"a": 3.848, "c": 8.965}, "sites": [["Ho", "1a", 0, 0, 0], ["Bi", "2h", 0.5, 0.5, 0.2766], ["O", "4i", 0, 0.5, 0.1523], ["Cl", "1b", 0, 0, 0.5]], "relaxed_in": "r²SCAN", "starting_structure": "a measured one from the Crystallography Open Database"}, "values": {"sites": {"Ho": {"Vzz_1e21_V_per_m2": null}, "Bi": {"Vzz_1e21_V_per_m2": -26.2, "asymmetry": 0.0, "Vzz_axis": "along c", "isotope": "209Bi", "quadrupole_coupling_size_MHz": 267, "highest_NQR_line_MHz": 44.6}, "O": {"Vzz_1e21_V_per_m2": 6.39, "asymmetry": 0.96, "isotope": "17O", "quadrupole_coupling_size_MHz": 3.96, "highest_NQR_line_MHz": 1.05}, "Cl": {"Vzz_1e21_V_per_m2": 0.73, "asymmetry": 0.0, "isotope": "35Cl", "quadrupole_coupling_size_MHz": 1.45, "highest_NQR_line_MHz": 0.725}}}, "ground_state": {"method": "r²SCAN", "program": "our DFT code", "energy_above_hull_meV_per_atom": 0, "magnetic_order_without_4f_moments": "none"}, "notes_on_the_results": {"notes": ["In 10²¹ V/m², Vzz comes out as −4.14 (asymmetry 0.00) at Ho. That isn't given as a value, since the 4f electrons are frozen as a round shell, which leaves out their own gradient.", "By Löwdin's projections, Bi's p orbital along the axis of Vzz holds 0.67 electrons, and the two across it 0.53 each on average. These counts move charge from anions to cations, so they compare only between sites with like neighbours, and to about 0.03 electron. In our tests an imbalance of under 0.2 electron followed the gradient poorly.", "Where the asymmetry is near 1, Vzz's sign and axis say little.", "The remaining notes are on the crystal's structure and ground state.", "The ground state's band edges weren't searched for again with spin–orbit coupling, so its gap with that may be too wide."]}, "run_times": {"this_property": ["Our DFT code, r²SCAN single point with electric field gradients (8 atoms, 294 k-points, 800 eV cutoff): 13 s on 4 vCPUs (AMD EPYC).", "Our DFT code, r²SCAN single point (8 atoms, 294 k-points): 9 s on 4 vCPUs (AMD EPYC).", "Together these used 88 vCPU-seconds."]}}